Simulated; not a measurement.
{"formula": "KMgScCl6", "space_group": "P-31c", "property": "electric field gradients and quadrupole couplings", "method": {"name": "r²SCAN+rVV10", "program": "dft", "known_error": "In our tests on 74 crystals, 83 quadrupole couplings of various elements lay typically 10% from the measured ones, and within 25% four times in five, though small ones can be far off."}, "notes": ["The gradients are for atoms at rest. Vzz is the tensor's principal value of largest size. A coupling is the size of eQVzz/h, for the isotope's tabulated quadrupole moment Q (Stone, IAEA, INDC(NDS)-0833, 2021).", "The remaining notes are on the crystal's structure and ground state.", "The gap of a halide in r²SCAN+rVV10 is typically 25 to 35% too narrow, by our tests."], "values": {"sites": {"K": {"Vzz_1e21_V_per_m2": -0.74, "asymmetry": 0.0, "isotope": "39K", "quadrupole_coupling_size_MHz": 1.07, "highest_NQR_line_MHz": 0.537}, "Mg": {"Vzz_1e21_V_per_m2": -0.021, "asymmetry": 0.0, "isotope": "25Mg", "quadrupole_coupling_size_MHz": 0.1, "highest_NQR_line_MHz": 0.03}, "Sc": {"Vzz_1e21_V_per_m2": 0.014, "asymmetry": 0.0, "isotope": "45Sc", "quadrupole_coupling_size_MHz": 0.073, "highest_NQR_line_MHz": 0.016}, "Cl": {"Vzz_1e21_V_per_m2": -5.0, "asymmetry": 0.57, "Vzz_axis": "at 88° to its shortest bond (to Sc)", "isotope": "35Cl", "quadrupole_coupling_size_MHz": 9.87, "highest_NQR_line_MHz": 5.2}}}, "structure": {"cell": {"a": 6.478, "c": 13.387}, "sites": [["K", "2b", 0, 0, 0], ["Mg", "2c", "1/3", "2/3", 0.25], ["Sc", "2d", "2/3", "1/3", 0.25], ["Cl", "12i", 0.0008, 0.3717, 0.6435]], "relaxed_in": "r²SCAN+rVV10", "starting_structure": "a calculated one from the Alexandria database"}, "ground_state": {"method": "r²SCAN+rVV10", "program": "dft", "energy_above_hull_meV_per_atom": 0, "magnetic_order": "none"}, "notes_on_the_results": {"notes": ["By Löwdin's projections, Cl's p orbital along the axis of Vzz holds 1.92 electrons, and the two across it 1.85 each on average. These counts move charge from anions to cations, so they compare only between sites with like neighbours, and to about 0.03 electron. In our tests an imbalance of under 0.2 electron followed the gradient poorly."]}, "run_times": {"this_property": ["r²SCAN+rVV10 single point with electric field gradients (18 atoms, 108 k-points): 8 s on 16 vCPUs (Intel Xeon).", "r²SCAN+rVV10 single point (18 atoms, 108 k-points): 13 s on 16 vCPUs (Intel Xeon).", "Together these used 5.6 vCPU-minutes."]}}